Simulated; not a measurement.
{"title": "On MgCl₂(10-14), one Mg atom takes 1 THF", "sort": "ligand addition", "process": "A model of a step in thermal atomic layer etching. Materials and reagents are varied systematically, so this pair needn't be a known or workable etch.", "surface": "MgCl₂(10-14). The reacting atom is one of the top Mg atoms, chosen for its low coordination. It starts with 5 Cl as neighbours, of which no Cl is terminal.", "notation": "Each energy is that of its equation's right side less the left, so it's negative where energy is released. What isn't in square brackets is a gas. THF is tetrahydrofuran.", "series": [{"series": "On chlorides, heavier halides and chlorinated surfaces, a metal atom takes 1 THF", "what_changes": "the surface", "here": "MgCl₂(10-14)"}, {"series": "On the (10-14) face of a dichloride of the CdCl₂ type, a metal atom takes 1 THF", "what_changes": "the compound", "here": "MgCl₂"}, {"series": "On MgCl₂(10-14), one Mg atom takes 1 of a neutral base", "what_changes": "the ligand", "here": "THF"}, {"series": "On MgCl₂(10-14), one Mg atom takes one THF after another", "what_changes": "their number", "here": 1}], "method": {"slab": "The slab was cut from the crystal, at r²SCAN+rVV10's lattice, as a stoichiometric and nonpolar one whose ending the learned potential PET-MAD chose. Both its sides were relaxed in r²SCAN+rVV10 before its lowest atoms were held. For this record DFT relaxed all but the 18 held atoms of the slab's 72 (Mg₂₄Cl₄₈), in a periodic cell of 13.03 by 13.03 Å at 113° (1.56 nm²) that is 27.5 Å high.", "dft": "Plane-wave PAW DFT in our DFT code, with a cutoff of 570 eV (around which the plane waves fade out), the Γ point alone, Gaussian smearing of 0.02 eV and a dipole correction. Each gas is one molecule in a box, at the same cutoff. Structures were converged on r²SCAN+rVV10's own forces, to 0.03 eV/Å unless a doubt says otherwise, by our optimiser, in which a learned potential only chooses the next point. Each energy is then a single point with a search for lower electronic states, magnetic ones included. The values in HSE06-D3(BJ), rev-vdW-DF2, RPBE and ωB97M-V are such single points on r²SCAN+rVV10's structures, and not those methods' own minima or saddles. RPBE has no dispersion term, so can put a state that dispersion binds, as it does a large adsorbed molecule, far too high.", "search": "Each changed surface was searched with the potential PET-MAD-S 1.6, learned from r²SCAN without spin, with D3(BJ) added, in 144 to 480 relaxations from random starts, short hot dynamics, ligands placed anew and hops of anions. Only forms in which every ligand is whole and bonded to the reacting atom, and no other metal atom has moved by over 1.6 Å, were counted. Those counts include a deeper search, from new starts and with more moves of anions, for the surface without its Mg atom and 2 Cl. The vacancy was also searched without the limit on moves, which gained 0.1 eV at most. Molecules' shapes and spins were searched with the learned potential OrbMol-v2. DFT relaxed the lowest one or few of each, and its own lowest is given. A lower form may exist.", "crystal": "The bulk crystal is MgCl₂ in the space group R-3m, relaxed in r²SCAN+rVV10, with a 7×7×7 mesh of k-points."}, "known_errors": ["This sort of step hasn't been checked against measurements on surfaces.", "A search with twice the effort and another seed led DFT to a form of one of the changed surfaces over 0.1 eV lower in 11 of 46 repeated cases (by up to 1.33 eV). Those repeats were made without any deeper search. On halides, slabs with 1.5 to 2.1 times the atoms changed 12 cases' energies by 0.076 eV on average (2.1% of their mean size), and by at most 0.22. VASP, on the same structures and where it found the same total moments, changed 26 cases' energies by 0.035 eV on average (1.3% of their mean size), and by at most 0.18. A finer k-mesh changed 24 cases' energies by 0.007 eV on average (0.2% of their mean size), and by at most 0.08.", "With two or more ligands on the atom, one search alone can miss a far lower form. ", "Molecules and crystals passed our check of the changes between like cases, against measured or tabulated enthalpies, which include the vibrations that these energies lack. r²SCAN+rVV10's mean errors, with their shares of the enthalpies' mean size, were 0.17 eV (5%) for 19 sublimations of halides, 0.10 eV (9%) for 13 gaseous dimers and adducts, 0.31 eV (33%) for 9 gas reactions that each exchange two to four F for Cl (half of it from InF₃ alone) and 0.33 eV (35%) for 4 reactions that form gaseous acetylacetonates. In the first two groups its values mostly lie above the enthalpies. On r²SCAN+rVV10's structures the four shares were 4, 8, 50 and 52% in HSE06-D3(BJ); 11, 10, 39 and 46% in rev-vdW-DF2; 43, 42, 41 and 53% in RPBE; 4, 5, 35 and 24% in ωB97M-V.", "Energies are electronic ones, extrapolated to no smearing, with no zero-point, thermal or entropy terms and no spin–orbit coupling. They hold for this slab and coverage, and the slab's size wasn't varied for this case.", "These are differences between minima. No barrier was calculated, nor any decomposition of the ligands, and each gas is the one written molecule, though some would condense or form larger ones."], "values": [{"quantity": "energy to take up the last ligand", "definition": "[the starting surface] + THF → [the surface with 1 THF on its Mg atom]", "eV": {"r²SCAN+rVV10": -1.18, "HSE06-D3(BJ)": -1.15, "rev-vdW-DF2": -1.07, "RPBE": -0.48, "ωB97M-V": -1.23}, "agreement": "The 4 methods with dispersion agree on the sign, and span 0.16 eV, or 14% of r²SCAN+rVV10's value. RPBE, without dispersion, has the same sign as r²SCAN+rVV10."}, {"quantity": "energy for the atom to leave with its ligands", "definition": "[the surface with 1 THF on its Mg atom] → [the surface without its Mg atom and 2 Cl] + MgCl₂(THF)", "eV": {"r²SCAN+rVV10": 3.21, "HSE06-D3(BJ)": 3.31, "rev-vdW-DF2": 2.91, "RPBE": 1.51, "ωB97M-V": 3.28}, "agreement": "The 4 methods with dispersion agree on the sign, and span 0.40 eV, or 12% of r²SCAN+rVV10's value. RPBE, without dispersion, has the same sign as r²SCAN+rVV10."}, {"quantity": "energy for the atom to leave as its plain halide", "definition": "[the starting surface] → [the surface without its Mg atom and 2 Cl] + MgCl₂", "eV": {"r²SCAN+rVV10": 3.39, "HSE06-D3(BJ)": 3.48, "rev-vdW-DF2": 3.07, "RPBE": 1.98, "ωB97M-V": 3.39}, "agreement": "The 4 methods with dispersion agree on the sign, and span 0.41 eV, or 12% of r²SCAN+rVV10's value. RPBE, without dispersion, has the same sign as r²SCAN+rVV10."}, {"quantity": "energy of the whole removal from this site", "definition": "[the starting surface] + THF → [the surface without its Mg atom and 2 Cl] + MgCl₂(THF)", "eV": {"r²SCAN+rVV10": 2.03, "HSE06-D3(BJ)": 2.16, "rev-vdW-DF2": 1.84, "RPBE": 1.03, "ωB97M-V": 2.06}, "agreement": "The 4 methods with dispersion agree on the sign, and span 0.32 eV, or 16% of r²SCAN+rVV10's value. RPBE, without dispersion, has the same sign as r²SCAN+rVV10."}, {"quantity": "energy of the whole removal from the bulk crystal", "definition": "[one Mg atom's share of the bulk crystal] + THF → MgCl₂(THF)", "eV": {"r²SCAN+rVV10": 1.35, "HSE06-D3(BJ)": 1.47, "rev-vdW-DF2": 1.19, "RPBE": 0.57, "ωB97M-V": 1.37}, "agreement": "The 4 methods with dispersion agree on the sign, and span 0.28 eV, or 21% of r²SCAN+rVV10's value. RPBE, without dispersion, has the same sign as r²SCAN+rVV10."}], "states": {"about": "All of these are r²SCAN+rVV10's, unless a key names another method. An atom's number is its place in the cell, and a bonded neighbour is any atom within about 1.3 times the sum of the covalent radii. A slab's gap and edges are those of the whole thin slab at its k-points, surface states and underside included, so they aren't the material's own. Where a molecule has no bound empty level, its LUMO is a state of its box. The dipole is the whole cell's, and is positive where its positive end is on top. Numbers differ from state to state. Positions are those of the reacting atom, its ligands and their bonded neighbours, or of the atoms around a vacancy, with the vacuum along +z.", "each": [{"state": "the starting surface", "formula": "Mg₂₄Cl₄₈", "bonded_neighbours_Å": {"Mg24": "Cl66 2.39, Cl61 2.39, Cl48 2.44, Cl58 2.56, Cl59 2.56"}, "bonds_that_tie_it_to_the_surface_Å": {"Mg24": [2.39, 2.39, 2.44, 2.56, 2.56]}, "bader_charges_e": {"Mg24": 1.74}, "gap_eV": {"r²SCAN+rVV10": 6.11, "HSE06-D3(BJ)": 6.69}, "band_edges_from_the_vacuum_eV": {"r²SCAN+rVV10": {"highest_filled": -7.84, "lowest_empty": -1.73}, "HSE06-D3(BJ)": {"highest_filled": -8.43, "lowest_empty": -1.74}}, "dipole_e_Å": 0.01, "positions_Å": "Mg24 9.83 1.74 13.87; Cl48 9.98 1.96 11.45; Cl58 9.31 4.24 13.98; Cl59 12.34 2.24 13.98; Cl61 10.53 -0.49 14.39; Cl66 7.51 1.51 14.39"}, {"state": "the surface with 1 THF on its Mg atom", "formula": "Mg₂₄C₄H₈OCl₄₈", "other_starts_relaxed_by_dft_lie_higher_by_eV": [0.1, 0.12], "bonded_neighbours_Å": {"Mg24": "O73 2.05, Cl66 2.44, Cl61 2.44, Cl48 2.57, Cl59 2.60, Cl58 2.62"}, "bonds_that_tie_it_to_the_surface_Å": {"Mg24": [2.44, 2.44, 2.57, 2.6, 2.62]}, "ligands'_bonds_to_metal_atoms_Å": ["THF: O73–Mg24 2.05"], "rise_from_its_starting_place_Å": 0.31, "bader_charges_e": {"Mg24": 1.75, "O73": -1.17, "sum over the ligands": 0.0}, "gap_eV": {"r²SCAN+rVV10": 5.91, "HSE06-D3(BJ)": 6.64}, "band_edges_from_the_vacuum_eV": {"r²SCAN+rVV10": {"highest_filled": -6.8, "lowest_empty": -0.89}, "HSE06-D3(BJ)": {"highest_filled": -7.56, "lowest_empty": -0.91}}, "dipole_e_Å": 0.77, "positions_Å": "Mg24 9.90 1.83 14.18; Cl48 9.99 1.98 11.62; Cl58 9.25 4.35 13.98; Cl59 12.46 2.23 13.98; Cl61 10.56 -0.52 14.34; Cl66 7.48 1.52 14.32; O73 10.12 2.17 16.19; C74 9.41 1.39 17.20; C75 10.03 1.81 18.52; C76 10.41 3.26 18.25; C77 10.95 3.18 16.83; H78 8.35 1.65 17.13; H79 9.53 0.34 16.95; H80 9.33 1.70 19.35; H81 10.92 1.22 18.73; H82 9.53 3.91 18.28; H83 11.15 3.65 18.94; H84 10.87 4.10 16.26; H85 11.99 2.83 16.81"}, {"state": "THF", "formula": "C₄H₈O", "bader_charges_e": {"O1": -1.09}}, {"state": "the surface without its Mg atom and 2 Cl", "formula": "Mg₂₃Cl₄₆", "bonded_neighbours_Å": {"Cl46": "Mg20 2.39, Mg17 2.39", "Cl63": "Mg23 2.30, Mg17 2.50", "Cl57": "Mg15 2.29, Mg20 2.50", "Mg17": "Cl46 2.39, Cl63 2.50, Cl49 2.51, Cl56 2.58, Cl44 2.59, Cl32 2.61", "Mg23": "Cl63 2.30, Cl62 2.34, Cl56 2.39, Cl54 2.40", "Mg15": "Cl57 2.29, Cl59 2.34, Cl47 2.39, Cl58 2.40", "Cl56": "Mg23 2.39, Mg14 2.50, Mg17 2.58", "Mg14": "Cl44 2.46, Cl31 2.47, Cl40 2.47, Cl56 2.50, Cl41 2.53, Cl54 2.54"}, "gap_eV": {"r²SCAN+rVV10": 5.61, "HSE06-D3(BJ)": 6.21}, "dipole_e_Å": 0.23, "positions_Å": "Mg14 6.40 6.47 11.41; Mg15 13.34 -0.01 13.90; Mg17 9.42 4.27 11.63; Mg23 6.79 4.21 13.86; Cl46 9.98 1.95 11.47; Cl56 6.86 4.01 11.48; Cl57 12.39 2.07 14.11; Cl63 9.07 4.16 14.10"}, {"state": "MgCl₂(THF)", "formula": "MgC₄H₈OCl₂", "other_starts_relaxed_by_dft_lie_higher_by_eV": [0.0], "bonded_neighbours_Å": {"Mg1": "O4 1.99, Cl2 2.21, Cl3 2.21"}, "bader_charges_e": {"Mg1": 1.72, "Cl2": -0.86, "Cl3": -0.86, "O4": -1.19}, "homo_lumo_gap_eV": {"r²SCAN+rVV10": 6.13, "HSE06-D3(BJ)": 6.62}, "positions_Å": "Mg1 7.28 10.22 7.45; Cl2 5.28 9.31 7.26; Cl3 8.75 11.66 6.62; O4 8.21 9.26 8.94; C5 9.60 9.39 9.32; C6 10.10 7.96 9.30; C7 8.88 7.14 9.76; C8 7.70 8.11 9.67; H9 10.07 10.07 8.60; H10 9.63 9.83 10.32; H11 10.39 7.68 8.29; H12 10.97 7.83 9.95; H13 9.00 6.78 10.79; H14 8.73 6.27 9.13; H15 7.38 8.47 10.65; H16 6.83 7.75 9.12"}, {"state": "MgCl₂", "formula": "MgCl₂", "bonded_neighbours_Å": {"Mg1": "Cl3 2.17, Cl2 2.17"}, "bader_charges_e": {"Mg1": 1.7, "Cl3": -0.85}}]}, "run_times": ["r²SCAN+rVV10 relaxation in our DFT code, with the learned potential PET-MAD choosing the steps, 6 runs (69 to 85 atoms): 32 to 195 s each on 16 vCPUs (AMD EPYC, Intel Xeon).", "r²SCAN+rVV10 single point in our DFT code, with a search for lower electronic states, 6 runs (69 to 85 atoms): 41 to 145 s each on 16 vCPUs (AMD EPYC, Intel Xeon).", "search for low forms with the learned potential PET-MAD and D3(BJ), 5 runs (69 to 85 atoms): 631 to 1,214 s each on 16 vCPUs (AMD EPYC, Intel Xeon).", "search for low forms with the learned potential PET-MAD and D3(BJ) (72 atoms): 711 s on 32 vCPUs (AMD EPYC).", "rev-vdW-DF2 single point in our DFT code, with a search for lower electronic states, 4 runs (69 to 85 atoms): 30 to 51 s each on 16 vCPUs (AMD EPYC, Intel Xeon).", "RPBE single point in our DFT code, with a search for lower electronic states, 4 runs (69 to 85 atoms): 20 to 35 s each on 16 vCPUs (AMD EPYC, Intel Xeon).", "HSE06-D3(BJ) single point in our DFT code, with a search for lower electronic states, 3 runs (69 to 72 atoms): 12 to 16 s each on one H200.", "ωB97M-V single point in our DFT code, with a search for lower electronic states, 3 runs (69 to 72 atoms): 26 to 29 s each on one H200.", "HSE06-D3(BJ) single point in our DFT code, with a search for lower electronic states (85 atoms): 286 s on 16 vCPUs (Intel Xeon).", "ωB97M-V single point in our DFT code, with a search for lower electronic states (85 atoms): 640 s on 16 vCPUs (AMD EPYC).", "search for a molecule's low forms with the learned potential OrbMol-v2, 3 runs (3 to 16 atoms): 8 to 43 s each on 8 vCPUs (AMD EPYC).", "r²SCAN+rVV10 relaxation of a molecule in our DFT code, with the learned potential OrbMol-v2 choosing the steps, 4 runs (3 to 16 atoms): 14 to 265 s each on 16 vCPUs (AMD EPYC, Intel Xeon).", "r²SCAN+rVV10 single point of a molecule in our DFT code, with a search for lower electronic states, 4 runs (3 to 16 atoms): 36 to 129 s each on 8 vCPUs (AMD EPYC, Intel Xeon).", "rev-vdW-DF2 single point of a molecule in our DFT code, with a search for lower electronic states, 3 runs (3 to 16 atoms): 24 to 76 s each on 8 vCPUs (AMD EPYC, Intel Xeon).", "RPBE single point of a molecule in our DFT code, with a search for lower electronic states, 3 runs (3 to 16 atoms): 12 to 33 s each on 8 vCPUs (AMD EPYC, Intel Xeon).", "HSE06-D3(BJ) single point of a molecule in our DFT code, with a search for lower electronic states, 2 runs (3 to 13 atoms): 25 to 38 s each on 8 vCPUs (AMD EPYC).", "a run of our DFT code that needed more memory (13 atoms): 41 s on 8 vCPUs (AMD EPYC).", "ωB97M-V single point of a molecule in our DFT code, with a search for lower electronic states (13 atoms): 18 s on one H200.", "HSE06-D3(BJ) single point of a molecule in our DFT code, with a search for lower electronic states (16 atoms): 87 s on 16 vCPUs (Intel Xeon).", "ωB97M-V single point of a molecule in our DFT code, with a search for lower electronic states (16 atoms): 89 s on 16 vCPUs (AMD EPYC).", "ωB97M-V single point of a molecule in our DFT code, with a search for lower electronic states (3 atoms): 52 s on 8 vCPUs (AMD EPYC).", "r²SCAN+rVV10 single point of the bulk crystal in our DFT code, with a search for lower electronic states (3 atoms): 4 s on 16 vCPUs (AMD EPYC).", "rev-vdW-DF2 single point of the bulk crystal in our DFT code, with a search for lower electronic states (3 atoms): 4 s on 16 vCPUs (AMD EPYC).", "RPBE single point of the bulk crystal in our DFT code, with a search for lower electronic states (3 atoms): 4 s on 16 vCPUs (AMD EPYC).", "HSE06-D3(BJ) single point of the bulk crystal in our DFT code, with a search for lower electronic states (3 atoms): 69 s on 16 vCPUs (AMD EPYC).", "ωB97M-V single point of the bulk crystal in our DFT code, with a search for lower electronic states (3 atoms): 16 s on one H200."]}